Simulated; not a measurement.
{"formula": "NbWMo2", "space_group": "Immm", "property": "electric field gradients and quadrupole couplings", "method": {"name": "r²SCAN", "program": "dft", "known_error": "In our tests on 74 crystals, 83 quadrupole couplings of various elements lay typically 10% from the measured ones, and within 25% four times in five, though small ones can be far off."}, "notes": ["The gradients are for atoms at rest. Vzz is the tensor's principal value of largest size. A coupling is the size of eQVzz/h, for the isotope's tabulated quadrupole moment Q (Stone, IAEA, INDC(NDS)-0833, 2021).", "Spin–orbit coupling is left out, which can move the gradients at and beside W. In our tests it moved some heavy elements' by next to nothing, and Bi's in Bi₂Se₃ by over half.", "We haven't compared a gradient at W with measurement, so the known error doesn't cover it."], "caution": "Some of these results are doubtful; see the notes after them.", "values": {"sites": {"Nb": {"Vzz_1e21_V_per_m2": 1.61, "asymmetry": 0.51, "Vzz_axis": "along c", "isotope": "93Nb", "quadrupole_coupling_size_MHz": 12.4, "highest_NQR_line_MHz": 2.03}, "W": {"Vzz_1e21_V_per_m2": 5.73, "asymmetry": 0.11}, "Mo": {"Vzz_1e21_V_per_m2": 0.77, "asymmetry": 0.5, "isotope": "95Mo", "quadrupole_coupling_size_MHz": 0.409, "highest_NQR_line_MHz": 0.117}}}, "structure": {"cell": {"a": 3.188, "b": 4.526, "c": 8.994}, "sites": [["Nb", "2a", 0, 0, 0], ["W", "2c", 0.5, 0.5, 0], ["Mo", "4j", 0.5, 0, 0.2525]], "relaxed_in": "r²SCAN", "starting_structure": "a calculated one, made by putting other elements into a structure from the Materials Project or the Crystallography Open Database and relaxing it with the learned potential PET-OMat"}, "ground_state": {"method": "r²SCAN", "program": "dft", "energy_above_hull_meV_per_atom": 43, "magnetic_order": "none"}, "notes_on_the_results": {"notes": ["By Löwdin's projections, Nb's d orbitals hold 4.33 electrons, and dxy + dx²−y² − (dxz + dyz)/2 − dz² is +0.04, with z along the axis of Vzz. These counts move charge from anions to cations, so they compare only between sites with like neighbours, and to about 0.03 electron. A positive imbalance makes Vzz more positive, but uneven p orbitals, which aren't counted, often outweigh it.", "At W and Mo, a coarser mesh of k-points may change the gradient by up to a quarter, or by 0.04 × 10²¹ V/m² where it is small.", "The remaining notes are on the crystal's structure and ground state.", "The crystal lies 43 meV per atom above another structure of this formula, one from OQMD in space group Fm-3m."]}, "run_times": {"this_property": ["r²SCAN single point with electric field gradients, 2 runs (4 atoms): 12 s (6,561 k-points) and 31 s (16,000 k-points) on 16 vCPUs (AMD EPYC).", "r²SCAN single point (4 atoms, 3,456 k-points): 29 s on 4 vCPUs (AMD EPYC).", "Together these used 13 vCPU-minutes."]}}